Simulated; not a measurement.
{"material": "amorphous Ge₄₂As₂₀S₃₈", "family": "selector and phase-change alloys", "design": {"base": "Ge", "second": "S", "second_percent": 38, "third": "As", "third_percent": 20, "fourth": null, "fourth_percent": 0}, "nominal_atomic_percent": {"As": 20.0, "Ge": 42.0, "S": 38.0}, "method": "One cell of this glass, which learned potentials quenched from the melt and DFT then relaxed. One cell's values scatter about the glass's. The melts were cooled under a load, which was chosen to bring six trial glasses near their measured densities. So fast a quench leaves more disorder than a real glass has, and the composition may really crystallise or unmix. VASP then calculated the cells in r²SCAN+rVV10 at one k-point, without spin. A cell counts as relaxed if no force is over 0.15 eV/Å. A learned potential proposes how the ions follow a strain or a field, and directions in which it slides are pinned. That can leave one cell's modulus a fifth too high. The moduli are Voigt's averages, an upper bound. Neighbours are counted within 0.4 Å of the sum of their covalent radii but not across four-membered rings, and their means are over the atoms. The mean bond length averages each kind of bond's median. The formation energy is from the elements' crystals and molecules, whose runs had their own cutoff and k-meshes, with no correction. The electrons' responses are plain r²SCAN's. The spectrum is of independent electrons on a finer mesh, with the empty bands raised by HSE06's shift. Tauc's line is fitted where α is 100,000 to 400,000 per cm. The index is at 1550 nm, from that spectrum alone. The index leaves out the defects' absorption, below the Tauc gap or under 0.25 eV in r²SCAN. A nearly gapless cell's index can be a fifth from the others'.", "check_against_measurements": {"summary": "Against measurements on chalcogenide films and glasses, this method's mean error, and its root-mean-square error in a change, were: density 3% low and 4% (32 cases, and 1 with no value); Young's modulus 14% low and 20% (32 cases); index 7% high and 11% (18 cases); dielectric constant κ 4% high and 24% (8 cases, and 2 with no value); Tauc gap 22% low and 29% (27 cases). Over amorphous materials of all sorts, they were 1% high and 2% for 50 bond lengths, and 1% high and 13% for 53 coordination numbers. Between like materials the Tauc gap did no better than predicting no change. There were too few cases to judge dielectric constant κ. No formation energy or thermal conductivity was compared.", "properties": {"density": {"bar": "met", "least_change_taken_as_resolved": "10%"}, "Young's modulus": {"bar": "missed, with an error in a change of 20%, against a bar of 13% and 44% for predicting no change", "least_change_taken_as_resolved": "22%"}, "refractive index": {"bar": "missed, with an error in a change of 11%, against a bar of 3.5% and 22% for predicting no change", "least_change_taken_as_resolved": "13%"}, "mean bond length": {"bar": "missed, with an error in a change of 2.7% among films, against a bar of 2% and 22% for predicting no change", "least_change_taken_as_resolved": "4%"}, "mean coordination number": {"bar": "missed, with an error in a change of 13% (15% among films), against a bar of 10% and 69% for predicting no change", "least_change_taken_as_resolved": "17%"}}, "failed": {"Tauc gap, between like materials": "an error in a change of 29%, against a bar of 9% and 24% for predicting no change"}}, "atoms_in_the_cell": {"As": 20, "Ge": 42, "S": 38}, "density_g_per_cm3": 4.031, "youngs_modulus_gpa": 40.092, "mean_coordination": 3.04, "mean_bond_length_angstrom": 2.374, "formation_energy_ev_per_atom": -0.114, "static_dielectric_constant": 15.612, "refractive_index": 3.275, "tauc_gap_ev": 0.974, "bulk_modulus_gpa": 26.711, "shear_modulus_gpa": 16.039, "electronic_dielectric_constant": 9.815, "hse06_gap_between_levels_at_gamma_ev": 1.142, "failures": [], "structure_from_the_learned_potential": {"cubic_cell_side_angstrom": 13.326, "positions_angstrom": {"As": [[11.662, 0.371, 3.709], [5.802, 1.077, 0.184], [6.727, 7.774, 10.84], [1.623, 3.035, 4.333], [2.613, 8.074, 10.094], [1.833, 9.179, 6.247], [9.16, 4.594, 11.877], [9.131, 12.152, 9.35], [3.737, 1.26, 9.878], [4.148, 9.841, 9.207], [1.064, 7.294, 0.742], [5.205, 5.261, 8.516], [12.047, 8.049, 0.47], [8.385, 0.415, 6.503], [1.044, 11.453, 0.795], [1.964, 1.521, 11.596], [10.807, 4.658, 0.4], [6.571, 11.752, 9.855], [9.974, 6.718, 4.013], [0.5, 6.546, 3.04]], "Ge": [[5.643, 6.01, 2.733], [1.583, 12.405, 11.808], [4.285, 9.332, 6.712], [6.308, 7.932, 5.69], [3.088, 5.534, 7.296], [5.291, 13.289, 11.351], [7.17, 10.088, 11.606], [7.779, 1.773, 4.502], [9.756, 7.356, 9.052], [0.762, 11.232, 9.769], [9.364, 11.275, 11.644], [1.721, 0.334, 1.836], [10.808, 0.404, 6.015], [8.766, 7.042, 12.022], [11.802, 7.912, 2.925], [12.0, 2.093, 7.348], [0.685, 3.857, 0.291], [2.215, 7.579, 4.463], [9.124, 0.892, 10.642], [10.219, 11.003, 3.761], [9.171, 5.951, 1.844], [12.79, 6.616, 7.949], [4.225, 9.229, 12.598], [5.406, 2.754, 4.712], [3.378, 1.457, 0.302], [2.48, 9.299, 1.124], [8.719, 8.888, 3.962], [11.96, 12.346, 8.895], [0.789, 0.739, 4.092], [0.014, 3.998, 2.731], [3.91, 12.919, 5.269], [12.042, 10.513, 0.597], [1.729, 7.456, 7.937], [10.382, 5.055, 9.777], [4.412, 3.639, 10.206], [6.223, 12.563, 2.006], [8.123, 2.567, 7.7], [10.919, 0.695, 0.035], [11.131, 2.733, 3.221], [0.365, 3.58, 6.341], [4.078, 4.964, 12.896], [6.328, 4.105, 6.656]], "S": [[11.786, 11.838, 6.677], [3.525, 5.807, 5.08], [5.225, 11.191, 5.869], [10.384, 8.232, 10.992], [13.313, 1.656, 0.86], [2.702, 4.852, 11.149], [9.508, 3.374, 4.609], [4.627, 6.838, 0.585], [4.222, 0.039, 3.115], [8.755, 7.868, 0.742], [3.09, 3.614, 1.173], [2.673, 11.402, 8.543], [7.501, 2.231, 9.856], [7.374, 5.898, 5.754], [6.144, 10.079, 0.26], [12.257, 9.808, 3.949], [7.331, 4.724, 1.841], [8.079, 9.254, 6.106], [1.696, 12.659, 5.593], [10.253, 3.572, 7.987], [4.79, 1.27, 6.416], [11.168, 8.13, 7.55], [3.715, 11.707, 12.102], [10.129, 11.151, 1.455], [13.163, 1.032, 8.853], [11.642, 11.365, 11.877], [9.946, 2.706, 1.238], [8.564, 13.28, 12.631], [8.183, 0.381, 2.831], [0.775, 9.179, 10.739], [12.59, 5.331, 9.787], [2.0, 3.656, 7.852], [6.5, 8.271, 3.388], [3.27, 9.146, 3.219], [12.686, 5.541, 5.964], [7.62, 7.971, 8.788], [5.832, 4.032, 11.939], [10.961, 1.917, 11.296]]}}, "structure_relaxed_by_dft": {"cubic_cell_side_angstrom": 13.344, "positions_angstrom": {"As": [[11.649, 0.391, 3.705], [5.783, 1.043, 0.335], [6.707, 7.804, 10.838], [1.601, 3.024, 4.316], [2.514, 8.065, 10.162], [1.798, 9.184, 6.255], [9.152, 4.598, 11.857], [9.015, 12.128, 9.299], [3.743, 1.233, 9.941], [4.141, 9.752, 9.276], [1.116, 7.294, 0.72], [5.239, 5.248, 8.552], [12.111, 8.03, 0.472], [8.391, 0.418, 6.497], [1.022, 11.467, 0.789], [1.966, 1.526, 11.638], [10.827, 4.646, 0.346], [6.529, 11.784, 9.896], [10.049, 6.664, 3.969], [0.579, 6.568, 3.053]], "Ge": [[5.67, 5.998, 2.735], [1.613, 12.413, 11.836], [4.288, 9.341, 6.718], [6.351, 7.95, 5.701], [3.124, 5.544, 7.326], [5.315, 13.342, 11.456], [7.165, 10.096, 11.637], [7.757, 1.761, 4.458], [9.713, 7.384, 9.003], [0.765, 11.288, 9.779], [9.368, 11.258, 11.584], [1.63, 0.359, 1.815], [10.813, 0.414, 6.025], [8.749, 7.037, 12.002], [11.868, 7.91, 2.935], [12.04, 2.123, 7.307], [0.74, 3.918, 0.354], [2.284, 7.604, 4.489], [9.093, 0.845, 10.631], [10.235, 11.018, 3.744], [9.186, 5.926, 1.807], [12.809, 6.639, 7.939], [4.256, 9.268, 12.594], [5.362, 2.758, 4.715], [3.375, 1.444, 0.355], [2.514, 9.328, 1.14], [8.791, 8.864, 3.963], [11.969, 12.452, 8.911], [0.768, 0.724, 4.1], [0.006, 4.075, 2.77], [3.91, 12.995, 5.375], [12.033, 10.488, 0.542], [1.74, 7.456, 7.967], [10.338, 5.073, 9.707], [4.433, 3.62, 10.228], [6.092, 12.497, 2.15], [8.117, 2.573, 7.702], [10.969, 0.661, 13.32], [11.131, 2.755, 3.217], [0.386, 3.615, 6.336], [4.122, 4.946, 12.936], [6.344, 4.118, 6.635]], "S": [[11.834, 11.885, 6.683], [3.585, 5.821, 5.114], [5.224, 11.246, 5.944], [10.393, 8.191, 10.978], [13.333, 1.683, 0.805], [2.737, 4.848, 11.199], [9.439, 3.394, 4.522], [4.659, 6.833, 0.595], [4.213, 0.222, 3.252], [8.752, 7.843, 0.712], [3.125, 3.62, 1.226], [2.711, 11.36, 8.589], [7.506, 2.266, 9.867], [7.489, 5.972, 5.955], [6.171, 10.092, 0.288], [12.258, 9.808, 3.997], [7.343, 4.688, 1.802], [8.101, 9.327, 6.07], [1.683, 12.724, 5.67], [10.224, 3.588, 7.939], [4.838, 1.331, 6.519], [11.193, 8.163, 7.536], [3.747, 11.725, 12.141], [10.12, 11.132, 1.426], [13.255, 1.094, 8.795], [11.633, 11.324, 11.833], [9.998, 2.667, 1.181], [8.593, 13.234, 12.643], [8.13, 0.331, 2.8], [0.663, 9.217, 10.723], [12.555, 5.309, 9.736], [1.998, 3.681, 7.886], [6.571, 8.239, 3.382], [3.371, 9.14, 3.23], [12.753, 5.587, 5.93], [7.608, 8.141, 8.788], [5.861, 3.992, 11.962], [10.986, 1.837, 11.237]]}}, "run_times": ["melt and quench on a learned NEP in LAMMPS, and an anneal on PET-MAD-S 1.6, 6 runs (100 atoms): 1,179 to 1,339 s each on 4 vCPUs (AMD EPYC).", "r²SCAN+rVV10 relaxation in VASP, 6 runs (100 atoms): 351 to 1,205 s each on 16 vCPUs (AMD EPYC, Intel Xeon).", "r²SCAN response to a field in VASP, 4 runs (100 atoms): 1,543 to 3,035 s each on 16 vCPUs (AMD EPYC).", "r²SCAN+rVV10 force constants in VASP, 4 runs (100 atoms): 435 to 649 s each on 16 vCPUs (AMD EPYC).", "r²SCAN+rVV10 elastic constants in VASP, 6 runs (100 atoms): 647 to 1,105 s each on 16 vCPUs (AMD EPYC, Intel Xeon).", "HSE06 levels in VASP, 4 runs (100 atoms): 96 to 197 s each on 16 vCPUs (AMD EPYC, Intel Xeon).", "r²SCAN optical spectrum in VASP, 4 runs (100 atoms): 404 to 761 s each on 16 vCPUs (AMD EPYC)."]}